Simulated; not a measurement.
{"formula": "C12H12Br2CdN2O2", "space_group": "P-1", "property": "point defect", "of": {"defect": "S on O's site"}, "method": {"name": "HSE06 supercell at one k-point, with the atoms held where r²SCAN+rVV10 left them after a search in PBEsol, and corrected for its size", "program": "VASP 6.6.1, with our DFT code for the band gap and the permittivities, and pydefect 0.10.1 for the correction"}, "notes": ["Charges from +2 to −2 were calculated, in a supercell of 124 atoms whose images lie 10.7 Å apart. There, at one mean-value k-point, away from Γ, VASP relaxed 17 defect structures with PBEsol, and then, with r²SCAN+rVV10, the best at each charge that the defect held. A relaxation stops, often at its first step in the second functional, once it is predicted to gain under 4 meV more in the first or 8 meV in the second, and that gain is counted. One that runs out of steps may have up to 50 meV left. The size correction (after Kumagai and Oba) uses a static permittivity of 4.1 to 5.9 by axis.", "An electron that might trap itself beside it wasn't sought.", "The remaining notes are on the crystal's structure and ground state.", "The gap in r²SCAN+rVV10 is typically 20 to 30% too narrow, by our tests."], "caution": "Some of these results are doubtful; see the notes after them.", "structure": {"cell": {"a": 4.011, "b": 7.966, "c": 9.972, "alpha": 83.56, "beta": 83.28, "gamma": 84.32}, "sites": [["N", "2i", 0.0224, 0.2136, 0.7972], ["H", "2i", 0.0359, 0.6003, 0.0653], ["H", "2i", 0.0717, 0.909, 0.6873], ["H", "2i", 0.1689, 0.4154, 0.332], ["H", "2i", 0.1951, 0.5907, 0.7535], ["H", "2i", 0.3896, 0.6125, 0.1505], ["H", "2i", 0.3374, 0.7063, 0.5263], ["Cd", "1a", 0, 0, 0], ["C", "2i", 0.0242, 0.508, 0.7216], ["C", "2i", 0.1151, 0.6182, 0.1634], ["C", "2i", 0.1921, 0.2382, 0.6802], ["C", "2i", 0.264, 0.9472, 0.6072], ["C", "2i", 0.3555, 0.1132, 0.5914], ["C", "2i", 0.409, 0.8349, 0.5164], ["O", "2i", 0.2161, 0.4004, 0.6263], ["Br", "2i", 0.4208, 0.188, 0.1024]], "relaxed_in": "r²SCAN+rVV10", "starting_structure": "a measured one from the Crystallography Open Database"}, "values": {"stable_charges": null, "transition_levels": null}, "ground_state": {"method": "r²SCAN+rVV10", "program": "our DFT code", "energy_above_hull_meV_per_atom": 217, "magnetic_order": "none"}, "notes_on_the_results": {"notes": ["VASP then ran HSE06 on three of the defect's structures and on the perfect cell, with the atoms held. Those are the states that were stable in r²SCAN or might become so, and the hybrid hasn't tested any other charge. The valence-band top is the perfect cell's highest level, moved by r²SCAN's step from its k-point to the true top, and the gap of 3.5 eV is HSE06's by our DFT code.", "Its levels in HSE06 aren't settled, since not every run finished soundly.", "Counting from the valence-band top, the study from r²SCAN+rVV10's energies, in the same gap, has (+2/0) at 0.00 eV.", "These further numbers aren't settled. By HSE06's own states, at +2 and 0, (+2/0) lies 0.05 eV above the valence-band top."], "on_the_method": {"known_error": "This sort of defect wasn't checked systematically, but donors' levels deeper than 0.1 eV were 0.3 eV from measured ones on average, and anion vacancies' 0.5 eV."}}, "run_times": {"this_property": ["Our DFT code, r²SCAN single point, 2 runs (31 atoms): 7 s (36 k-points) and 19 s (144 k-points) on 16 vCPUs (AMD EPYC).", "Our DFT code, r²SCAN single point with band energies, 3 runs (31 atoms, 36 k-points): from 6 s (bands at 15 k-points) to 15 s (bands at 114 k-points) on 16 vCPUs (AMD EPYC), summing to 30 s.", "Our DFT code, HSE06 single point with band energies (31 atoms, 36 k-points, bands at 2 k-points): 3.4 min on 16 vCPUs (AMD EPYC).", "Our DFT code, r²SCAN single point with band energies (31 atoms, 64 k-points, bands at 4 k-points): 8 s on 16 vCPUs (AMD EPYC).", "Our DFT code, r²SCAN DFPT Γ-point phonons, permittivity and Born charges with their ground state (31 atoms, 56 k-points, further k-points of its own for the field's response): 85 s on 16 vCPUs (AMD EPYC).", "pydefect, finite-size charge corrections, 19 runs: 2 to 3 s each on 4 vCPUs (AMD EPYC), summing to 51 s.", "Its runs, timed or not, include those on the perfect crystal, and the semilocal search for the defect's structures."]}}